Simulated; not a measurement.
{"formula": "Mg5Au2Ga5", "space_group": "C2/m", "property": "optical response and colour of a metal", "method": {"name": "r²SCAN", "program": "dft", "known_error": "In our tests on 21 metals, its reflectance near 633 nm missed the measured one by 4 percentage points in the median, but by 19 to 28 in copper, TiN and AuAl₂, and in an earlier test by 38 in VN."}, "notes": ["The spectrum is that of independent particles, without local fields or spin–orbit coupling. The free electrons' damping isn't calculated, but taken as 0.1 eV. The transitions between bands are smeared by 0.1 eV, and their lifetimes, which would smooth peaks and dips, are left out.", "A reflectance is a flat surface's at normal incidence, and the colour is that of its mirror reflection in daylight. They and ε are means over polarisations. The film is free-standing and has that mean ε, and the sunlight is AM1.5G. The sphere is far smaller than the wavelength, and a value for a range is a mean over photon energy.", "The lowest plasmon is taken as the first energy at which ε₁ rises through zero with an ε₂ under 2, or under 5 if that zero is sharp. The strongest peak of energy loss can lie far higher. Over 8 eV ε₁ often grazes zero, so the plasmon can be many eV wide, and another zero could have counted. Its energy hasn't been tested against measurement."], "structure": {"cell": {"a": 14.187, "b": 4.335, "c": 9.655, "beta": 130.21}, "sites": [["Mg", "2a", 0, 0, 0], ["Mg", "4i", 0.1009, 0, 0.4024], ["Mg", "4i", 0.1847, 0, 0.83], ["Au", "4i", 0.3478, 0, 0.7544], ["Ga", "2d", 0, 0.5, 0.5], ["Ga", "4i", 0.2742, 0, 0.337], ["Ga", "4i", 0.4336, 0, 0.1499]], "relaxed_in": "r²SCAN", "starting_structure": "a calculated one from the Alexandria database"}, "values": {"unscreened_plasma_energy_of_free_electrons_eV": 6.16, "least_unscreened_plasma_energy_over_polarisations_eV": 5.33, "polarisation_of_plasmon_and_onset": "in the direction in which the crystal conducts best", "lowest_plasmon_eV": 12.52, "interband_onset_eV": null, "reflectance_percent": {"450 nm": 70, "550 nm": 70, "633 nm": 69, "650 nm": 70}, "permittivity_at_633_nm": {"ε1": -13, "ε2": 25}, "interband_ε2": {"0.5 eV": 94, "0.75 eV": 55, "1 eV": 37, "1.25 eV": 29, "1.5 eV": 27, "2 eV": 25, "3 eV": 13, "5 eV": 3.0}, "plasmonic_quality_−ε1/ε2_at_633_nm": 0.51, "colour_CIELAB": {"L*": 87, "a*": 0, "b*": -1, "C*": 1}, "sunlight_absorbed_by_an_opaque_piece_percent": 26, "daylight_through_a_10_nm_film_percent": 16, "width_of_hyperbolic_range_eV": 0.0, "absorption_of_a_small_sphere_in_water_um2_per_um3": {"400 to 700 nm": 11, "700 to 1350 nm": 3.5}, "mean_interband_ε2_from_800_to_2500_nm": 44}, "ground_state": {"method": "r²SCAN", "program": "dft", "energy_above_hull_meV_per_atom": 60, "magnetic_order": "none"}, "notes_on_the_results": {"notes": ["The free electrons' plasma energy is 6.16 eV (6.8 at 29° from c, 6.2 along b and 5.3 at 11° from a). The plasmon is given for light polarised in the direction in which the crystal conducts best. With the transitions between bands, the lowest plasmon lies at 12.52 eV, where that polarisation's ε₁ rises through zero and ε₂, with the free electrons' part, is 0.67.", "For light polarised in the direction in which the crystal conducts best, the ε₂ of the transitions between bands is already over 1 at 0.3 eV, the lowest energy that is looked at, so no onset is given. A clear window, in which it stays under 1 just above the plasmon, is looked for only where the plasmon lies under 5 eV.", "At 633 nm, by axis, ε is −20 + 15i at 16° from c, −15 + 38i at 25° from a and −4.1 + 23i along b. Depending on the polarisation, the reflectance runs from 59 to 79%, a contrast of 19 points by the unrounded values.", "The absorption of a small sphere of it in water has no strong, clear peak between 0.5 and 5 eV, but rises to 136 μm² per μm³ by 5 eV. The sphere's plasmon needs ε₁ near −3.5 and a small ε₂."]}, "run_times": {"this_property": ["r²SCAN single point with independent-particle optics (12 atoms, 300 k-points, 145 bands, k·p interpolation between the k-points): 2.2 min on 16 vCPUs (Intel Xeon)."]}}